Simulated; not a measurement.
{"formula": "LiNiNp2S5", "space_group": "Cmc2_1", "property": "band gap", "method": {"name": "HSE06, without phonons or spin–orbit coupling", "program": "dft"}, "notes": ["HSE06 exaggerates a metal's splitting of the spins, and can make a half-metal of one that really has no such gap, or no moments.", "The calculation keeps the crystal's symmetry, so it could miss a gap that needs orbitals or charges to order, or atoms to pair.", "The remaining notes are on the crystal's structure and ground state.", "A partly filled 5f shell has several states in r²SCAN, and a calculation can end in one that is up to 0.1 eV per atom above the lowest, with another gap and another ranking of the magnetic orders.", "The ground state's moments on neptunium are the spins alone, without the orbital moments that spin–orbit coupling brings. The real moments on neptunium, and their order, may be quite different, or they may vanish.", "r²SCAN puts the filled 5f levels of neptunium too high and the empty ones too low, which can close a gap, and then makes its magnetic order unreliable.", "Without a U, r²SCAN can turn an insulating sulfide or selenide with moments into a metal, as r²SCAN did GaV₄S₈ in our tests, though most such metals had no gap in HSE06 either.", "r²SCAN can give a metal moments that are too large, or that the real one lacks, and can choose the wrong order."], "caution": "Some of these results are doubtful; see the notes after them.", "structure": {"cell": {"a": 3.865, "b": 15.922, "c": 11.281}, "sites": [["Li", "4a", 0, 0.1874, 0], ["Ni", "4a", 0, 0.4438, 0.4015], ["Np", "4a", 0, 0.127, 0.3055], ["Np", "4a", 0, 0.1248, 0.6659], ["S", "4a", 0, 0.0192, 0.9791], ["S", "4a", 0, 0.3046, 0.6516], ["S", "4a", 0, 0.3141, 0.3263], ["S", "4a", 0, 0.3425, 0.9862], ["S", "4a", 0, 0.4962, 0.7257]], "relaxed_in": "r²SCAN", "starting_structure": "a calculated one from the Alexandria database"}, "values": {"band_gap_eV": 0.0, "gap_of_one_spin_eV": 1.29}, "ground_state": {"method": "r²SCAN", "program": "dft", "energy_above_hull_meV_per_atom": 59, "band_gap_eV": 0.0, "band_gap_with_spin_orbit_eV": 0.0, "magnetic_order": "ferrimagnetic"}, "notes_on_the_results": {"notes": ["It is a half-metal in HSE06: the minority spin has a gap of 1.29 eV, with the Fermi level about 0.4 eV above the gap's lower edge.", "In r²SCAN it isn't a half-metal."], "on_the_method": {"known_error": "In our tests HSE06 and r²SCAN disagreed on which magnets are half-metals, as on Co₂MnSi and Co₂FeSi, and we have no test of one spin's gap against measurement."}}, "run_times": {"this_property": ["HSE06 single point with band energies (18 atoms, 81 k-points, bands at 13 k-points, spin-polarised): 66 min on 16 vCPUs (AMD EPYC).", "HSE06 single point with band energies (18 atoms, 81 k-points, bands at 13 k-points, spin-polarised): 25 min on 32 vCPUs (Intel Xeon).", "PBEsol+U single point, 3 runs (18 atoms, 10 k-points, spin-polarised): 50 s to 1.8 min each on 4 vCPUs (Intel Xeon), summing to 4.3 min.", "PBEsol+U search for the lowest filling of the orbitals (18 atoms, 10 k-points, spin-polarised, light settings): 2.0 min on 4 vCPUs (Intel Xeon).", "HSE06 single point with band energies, with its SCF unconverged, 4 runs (18 atoms, 81 k-points, bands at 13 k-points, spin-polarised): 4.3 to 18 min each on 32 vCPUs (Intel Xeon), summing to 36 min.", "Together these used 51 vCPU-hours."]}}